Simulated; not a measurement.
{"formula": "SrYNiO4", "space_group": "I4mm", "property": "relaxed structure and formation energy", "method": {"name": "r²SCAN+U (U = 2.4 eV on Ni)", "program": "dft", "known_error": "On oxides and halides with a U in our tests, it missed measured formation enthalpies by 0.03 eV per atom and volumes by 1% on average. Its competing phases and elements may have used any of our builds. Put on one zero, their energies agreed within 0.13 meV per atom in nine of ten, but about one magnetic run in fifty ended in another state."}, "notes": ["A learned potential took the relaxation's first steps, and DFT finished it. No distortion of lower symmetry was looked for, except any that an order of spins or orbitals brings, so the crystal may be unstable against one.", "The hull is built from a list of measured and predicted phases of these elements, in the same method. Most of those were relaxed by a learned potential and then loosely by DFT, which in a few left the potential's cell as it was.", "The energies of the metals with a U, and of O₂, F₂ and Cl₂, each have a shift that is fitted to measured formation enthalpies.", "The states at the Fermi level are averaged over about 0.1 eV.", "A label such as O1 counts that element's sites, in the structure's order.", "The formation energy is relative to fcc Sr (ferromagnetic in r²SCAN, unlike the real metal; the moments lower that metal by about 8 meV per Sr atom), hcp Y (ferromagnetic in r²SCAN, unlike the real metal; the moments lower that metal by about 40 meV per Y atom), Ni's fitted energy and O₂'s fitted energy.", "Our list of phases has no other structure of this formula, so none was compared.", "r²SCAN+U can choose the wrong magnetic order, or give one to a crystal that really has none."], "caution": "Some of these results are doubtful; see the notes after them.", "values": {"formation_energy_eV_per_atom": -2.654, "energy_above_hull_meV_per_atom": 51, "band_gap_eV": 0.0, "states_at_fermi_level_per_eV_per_atom": 0.12, "unenhanced_sommerfeld_coefficient_mJ_per_K2_per_mol_of_atoms": 0.29, "density_g_per_cm3": 5.85, "volume_Å3_per_atom": 12.14, "magnetic_order": "ferromagnetic", "kind_of_order_is_decided_in_this_method": false, "net_moment_μB_per_formula_unit": 1.0, "dimensions_of_bonding": 3, "is_polar": true, "nearest_neighbours_Å": {"Ni–O": 1.88, "Y–O": 2.24, "Sr–O": 2.36}, "neighbours": {"Sr": "9 O (1 at 2.36, 4 at 2.65 and 4 at 2.68 Å)", "Y": "9 O (1 at 2.24, 4 at 2.41 and 4 at 2.67 Å)", "Ni": "6 O (4 at 1.88, 1 at 1.98 and 1 at 2.12 Å) [NiO₆ octahedron, uneven bonds, angles 85 to 95°]", "O1": "1 Ni at 2.12 Å, 1 Y at 2.24 Å and 4 Sr at 2.68 Å", "O2": "1 Ni at 1.98 Å, 1 Sr at 2.36 Å and 4 Y at 2.67 Å", "O3": "2 Ni at 1.88 Å (169° apart), 2 Y at 2.41 Å and 2 Sr at 2.65 Å"}, "shortest_distances_of_other_pairs_Å": {"Y–Ni": 3.14, "Sr–Ni": 3.15, "Sr–Y": 3.38, "Sr–Sr": 3.75, "Y–Y": 3.75, "Ni–Ni": 3.75}, "lowest_mixture_of_other_formulas": [{"formula": "Sr4Ni3O9", "space_group": "P321", "share_of_atoms": 0.571, "formation_energy_eV_per_atom": -2.105, "structure_is_from": "the Materials Project"}, {"formula": "Y2O3", "space_group": "Ia-3", "share_of_atoms": 0.357, "formation_energy_eV_per_atom": -3.96, "structure_is_from": "the Materials Project"}, {"formula": "NiO", "space_group": "Fm-3m", "share_of_atoms": 0.071, "formation_energy_eV_per_atom": -1.234, "structure_is_from": "the Materials Project"}], "energy_above_that_mixture_meV_per_atom": 51}, "structure": {"cell": {"a": 3.75, "c": 12.083}, "sites": [["Sr", "2a", 0, 0, 0], ["Y", "2a", 0, 0, 0.2801], ["Ni", "2a", 0, 0, 0.6404], ["O", "2a", 0, 0, 0.4653], ["O", "2a", 0, 0, 0.8047], ["O", "4b", 0, 0.5, 0.1548]], "relaxed_in": "r²SCAN+U (U = 2.4 eV on Ni)", "before_relaxation": {"source": "a guess, made by putting other elements into another crystal's structure, and relaxing or resizing it with learned potentials", "space_group": "I4mm", "cell": {"a": 3.739, "c": 12.083}, "sites": [["Sr", "2a", 0, 0, 0], ["Y", "2a", 0, 0, 0.2801], ["Ni", "2a", 0, 0, 0.6403], ["O", "2a", 0, 0, 0.4664], ["O", "2a", 0, 0, 0.8042], ["O", "4b", 0, 0.5, 0.1548]]}}, "notes_on_the_results": {"notes": ["Through its 9 O, Sr shares faces with 4 Sr, 1 Y and 4 Ni, edges with 4 Y, and corners with 4 Sr, 4 Y and 1 Ni. Through its 9 O, Y shares faces with 1 Sr, 4 Y and 4 Ni, edges with 4 Sr, and corners with 4 Sr, 4 Y and 1 Ni. Through its 6 O, Ni shares faces with 4 Sr and 4 Y, and corners with 1 Sr, 1 Y and 4 Ni (Ni–O–Ni 169°).", "The relaxed crystal is itself among the listed phases, one built by analogy with a form of SrNdNiO₄.", "The magnetic order is undecided, since the lowest states are too close to rank with confidence.", "The Ni ions lie on a symmetry axis and, by a rough count from the net moment, may have their d level partly filled, and no run started from a Jahn–Teller distortion that alternates from ion to ion. So r²SCAN+U could have missed a gap that needs such a distortion, or an order of the orbitals or charges.", "Occupations of the d shells' natural orbitals, out of 1 for each spin, with U = 2.4 eV on Ni: Ni, majority 1.00 × 3, 0.88, 0.80 and minority 1.00, 0.99 × 2, 0.26 × 2.", "The electrons with a U may settle in several states, and this is the lowest that a search found in this cell.", "Its electrons could fill whole bands, but these overlap the next by at least 1.50 eV.", "The crystal comes out as a metal with its U, which suits insulators: a U favours moments, and an order of charges or orbitals that would open a gap can be missed."]}, "run_times": {"relaxation_and_ground_state": ["The learned potential PET-OMat, first guess at the structure, which DFT may not use (7 atoms): 11 s on 4 vCPUs (AMD EPYC).", "r²SCAN+U single point, 18 runs: from 6 s (7 atoms, 75 k-points, spin-polarised, light settings) to 36 s (14 atoms, 200 k-points, spin-polarised, light settings) on 4 vCPUs (AMD EPYC), summing to 4.5 min.", "r²SCAN+U single point, 3 runs (spin-polarised): from 16 s (14 atoms, 512 k-points) to 46 s (28 atoms, 144 k-points, light settings) on 16 vCPUs (AMD EPYC), summing to 85 s.", "r²SCAN+U search for the lowest filling of the orbitals, 3 runs (7 atoms, 32 k-points, spin-polarised, light settings): 6 to 15 s each on 4 vCPUs (AMD EPYC), summing to 34 s.", "r²SCAN+U relaxation, 2 runs (512 k-points, spin-polarised): 12 s (7 atoms, 6 steps) and 26 s (14 atoms, 5 steps) on 16 vCPUs (AMD EPYC).", "r²SCAN+U single point with band energies (7 atoms, 1,024 k-points, bands at 256 k-points, spin-polarised): 19 s on 16 vCPUs (AMD EPYC).", "r²SCAN+U single point with band energies (7 atoms, 1,024 k-points, bands at 42 k-points, spin-polarised): 26 s on 4 vCPUs (AMD EPYC).", "Together these used 60 vCPU-minutes."]}}